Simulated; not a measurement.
{"formula": "Li2PbSiSeS3", "space_group": "Cm", "property": "electric field gradients and quadrupole couplings", "method": {"name": "r²SCAN", "program": "dft", "known_error": "In our tests on 74 crystals, 83 quadrupole couplings of various elements lay typically 10% from the measured ones, and within 25% four times in five, though small ones can be far off."}, "notes": ["The gradients are for atoms at rest. Vzz is the tensor's principal value of largest size. A coupling is the size of eQVzz/h, for the isotope's tabulated quadrupole moment Q (Stone, IAEA, INDC(NDS)-0833, 2021). A site's number counts its element's sites in the structure's order.", "Spin–orbit coupling is left out, which can move the gradients at and beside Pb. In our tests it moved some heavy elements' by next to nothing, and Bi's in Bi₂Se₃ by over half.", "We haven't compared a gradient at Pb with measurement, so the known error doesn't cover it.", "The remaining notes are on the crystal's structure and ground state.", "The gap in r²SCAN is typically 20 to 30% too narrow, by our tests.", "With spin–orbit coupling a gap in r²SCAN is usually too narrow, so it needn't be nearer the real one than the gap without."], "values": {"sites": {"Li": {"Vzz_1e21_V_per_m2": 0.17, "asymmetry": 0.2, "Vzz_axis": "along a", "isotope": "7Li", "quadrupole_coupling_size_MHz": 0.164, "highest_NQR_line_MHz": 0.083}, "Pb": {"Vzz_1e21_V_per_m2": -8.4, "asymmetry": 0.22}, "Si": {"Vzz_1e21_V_per_m2": 0.65, "asymmetry": 0.26}, "Se": {"Vzz_1e21_V_per_m2": 22.9, "asymmetry": 0.76}, "S1": {"Vzz_1e21_V_per_m2": 10.1, "asymmetry": 0.59, "isotope": "33S", "quadrupole_coupling_size_MHz": 16.9, "highest_NQR_line_MHz": 8.91}, "S2": {"Vzz_1e21_V_per_m2": 9.59, "asymmetry": 0.68, "isotope": "33S", "quadrupole_coupling_size_MHz": 16.1, "highest_NQR_line_MHz": 8.64}}}, "structure": {"cell": {"a": 7.922, "b": 9.161, "c": 6.066, "beta": 129.62}, "sites": [["Li", "4b", 0, 0.2417, 0], ["Pb", "2a", 0.5013, 0, 0.521], ["Si", "2a", 0.9707, 0, 0.4809], ["Se", "2a", 0.3316, 0, 0.8786], ["S", "2a", 0.9397, 0, 0.1056], ["S", "4b", 0.3229, 0.3094, 0.4926]], "relaxed_in": "r²SCAN", "starting_structure": "a calculated one from the Open Quantum Materials Database"}, "ground_state": {"method": "r²SCAN", "program": "dft", "energy_above_hull_meV_per_atom": 24, "magnetic_order": "none"}, "run_times": {"this_property": ["r²SCAN single point with electric field gradients (8 atoms, 6×6×6 k-mesh): 28 s on 4 vCPUs (Intel Xeon)."]}}